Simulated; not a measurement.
{"formula": "MgGeAs2", "space_group": "I-42d", "property": "Seebeck coefficient against doping and temperature", "of": {"carriers": "holes"}, "method": {"name": "Boltzmann equation at a constant relaxation time, on r²SCAN's bands with spin–orbit coupling", "program": "The DFT code and BoltzTraP2 26.3.1", "known_error": "In our only tests with gaps over 1 eV in r²SCAN, on three oxides and TiCoSb, whose gaps reach 2.2 eV, it fell short of all 14 measured coefficients, typically by a third."}, "notes": ["BoltzTraP2 interpolated the bands from 169 k-points that symmetry leaves distinct, and misses further points near the edges by about 2 meV.", "Each mass is that of one parabolic band with as many holes and the same conductivity or Seebeck coefficient.", "The values without an axis are for grains of all orientations side by side.", "While one sign of carrier conducts, the coefficient depends on how the relaxation time changes with energy, and not on its length. The second set of values has scattering in proportion to the density of states, which in doped crystals missed measurements by more, nearly always falling short, and sometimes had the wrong sign.", "Doping only moves the Fermi level in the static crystal's bands, which is crude at 10²¹ per cm³. Phonon drag and polarons are left out, and whether the crystal can be so doped or so heated isn't calculated.", "The remaining notes are on the crystal's structure and ground state.", "The gap in r²SCAN is typically 20 to 30% too narrow, by our tests."], "caution": "Some of these results are doubtful; see the notes after them.", "structure": {"cell": {"a": 5.963, "c": 11.097}, "sites": [["Mg", "4a", 0, 0, 0], ["Ge", "4b", 0, 0, 0.5], ["As", "8d", 0.2753, 0.25, 0.125]], "relaxed_in": "r²SCAN", "starting_structure": "a calculated one from the Materials Project"}, "values": {"net_doping_per_cm3": [1e+18, 1e+19, 1e+20, 1e+21], "seebeck_coefficient_microvolt_per_K": {"300 K": [373, 204, 112, 46], "600 K": [550, 360, 203, 90], "900 K": [648, 453, 271, 126]}, "seebeck_coefficient_with_scattering_by_density_of_states_microvolt_per_K": {"300 K": [268, 96, 24, 6], "600 K": [403, 213, 73, 15], "900 K": [485, 302, 131, 31]}, "seebeck_coefficient_by_axis_microvolt_per_K": {"a": {"300 K": [404, 232, 119, 44], "600 K": [570, 376, 208, 88], "900 K": [655, 460, 274, 124]}, "c": {"300 K": [345, 174, 99, 49], "600 K": [523, 334, 193, 94], "900 K": [636, 442, 267, 130]}}, "conductivity_over_relaxation_time_1e18_per_ohm_m_s": {"300 K": [0.076, 0.67, 5.0, 38], "600 K": [0.053, 0.52, 4.6, 35], "900 K": [0.043, 0.42, 4.0, 31]}, "conductivity_over_relaxation_time_by_axis_1e18_per_ohm_m_s": {"a": {"300 K": [0.054, 0.52, 4.8, 36], "600 K": [0.047, 0.47, 4.4, 34], "900 K": [0.04, 0.4, 3.8, 30]}, "c": {"300 K": [0.12, 0.97, 5.3, 40], "600 K": [0.065, 0.62, 4.9, 37], "900 K": [0.048, 0.47, 4.3, 33]}}, "undoped_seebeck_coefficient_microvolt_per_K": {"600 K": -537, "900 K": -278}, "undoped_seebeck_coefficient_with_scattering_by_density_of_states_microvolt_per_K": {"600 K": -937, "900 K": -605}, "undoped_seebeck_coefficient_by_axis_microvolt_per_K": {"a": {"600 K": -580, "900 K": -303}, "c": {"600 K": -464, "900 K": -231}}, "undoped_conductivity_over_relaxation_time_1e18_per_ohm_m_s": {"600 K": 2.8e-05, "900 K": 0.0029}, "undoped_conductivity_over_relaxation_time_by_axis_1e18_per_ohm_m_s": {"a": {"600 K": 2.7e-05, "900 K": 0.0028}, "c": {"600 K": 3.1e-05, "900 K": 0.0031}}, "undoped_carriers_of_each_sign_per_cm3": {"600 K": 130000000000000.0, "900 K": 2.3e+16}, "fermi_level_below_the_valence_band_top_eV": {"300 K": [-0.04, 0.03, 0.13, 0.33], "600 K": [-0.17, -0.05, 0.09, 0.31], "900 K": [-0.34, -0.16, 0.03, 0.28]}, "conductivity_mass_in_electron_masses": {"300 K": [0.37, 0.42, 0.56, 0.75], "600 K": [0.53, 0.54, 0.61, 0.81], "900 K": [0.66, 0.67, 0.71, 0.91]}, "seebeck_mass_in_electron_masses": {"300 K": [0.39, 0.46, 0.89, 1.5], "600 K": [0.78, 0.82, 1.1, 1.6], "900 K": [1.1, 1.1, 1.2, 1.6]}, "highest_power_factor_over_relaxation_time_1e10_W_per_m_K2_s": {"300 K": 8.8, "600 K": 29, "900 K": 49}, "doping_at_that_power_factor_per_cm3": {"300 K": 4e+20, "600 K": 7e+20, "900 K": 9e+20}, "seebeck_coefficient_at_that_power_factor_microvolt_per_K": {"300 K": 70, "600 K": 104, "900 K": 135}, "with_a_coefficient_of_at_least_100_microvolt_per_K": {"highest_power_factor_over_relaxation_time_1e10_W_per_m_K2_s": {"300 K": 7.3}, "doping_at_that_power_factor_per_cm3": {"300 K": 2e+20}, "seebeck_coefficient_at_that_power_factor_microvolt_per_K": {"300 K": 100}}, "gap_of_these_bands_eV": 1.17}, "ground_state": {"method": "r²SCAN", "program": "dft", "energy_above_hull_meV_per_atom": 8, "magnetic_order": "none"}, "notes_on_the_results": {"notes": ["The bands have a gap of 1.17 eV, against a gap of 1.22 eV without spin–orbit coupling.", "Within 0.3 eV of their top, the valence bands have maxima at Γ (one valley) and at Γ (one valley, 0.17 eV lower).", "The undoped values hang on the gap, and the coefficient above all on the assumption that electrons and holes have the same relaxation time. At 600 and 900 K they hold only for a perfect crystal, since a real one's defects can outnumber so few carriers. At 600 K the coefficient can be tens of μV/K off, since the sums count no state over 18 kT from the Fermi level. At 300 K the gap is too wide for the sums to give them.", "The highest power factor is sought among the dopings of 10¹⁷ to 10²¹ per cm³ that give the coefficient the carriers' own sign, and leave the Fermi level within 0.5 eV of the gap. At 300 K its coefficient is under 100 μV/K in size, so the carriers' own conduction of heat would leave a poor thermoelectric."]}, "run_times": {"this_property": ["r²SCAN+SOC single point with band energies, 4 runs (8 atoms, 75 k-points): from 15 s (bands at 27 k-points) to 44 s (bands at 64 k-points) on 16 vCPUs (AMD EPYC), summing to 2.1 min.", "BoltzTraP2, band interpolation and Boltzmann transport (8 atoms, 16 bands, 169 irreducible k-points): 8 s on 4 vCPUs (AMD EPYC).", "BoltzTraP2, band interpolation and search for valleys (8 atoms, 16 bands, 169 irreducible k-points): 7 s on 4 vCPUs (AMD EPYC).", "Together these used 35 vCPU-minutes."]}}